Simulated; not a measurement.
{"formula": "SrLa4Zn5", "space_group": "P4/mmm", "property": "relaxed structure and formation energy", "method": {"name": "r²SCAN", "program": "dft", "known_error": "On alloys and other crystals with few anions or none in our tests, it missed measured formation enthalpies by 0.05 eV per atom and volumes by 1.5% on average. Its competing phases and elements may have used any of our builds. Put on one zero, their energies agreed within 0.13 meV per atom in nine of ten, but about one magnetic run in fifty ended in another state."}, "notes": ["A learned potential took the relaxation's first steps, and DFT finished it. No distortion of lower symmetry was looked for, except any that an order of spins or orbitals brings, so the crystal may be unstable against one.", "The hull is built from a list of measured and predicted phases of these elements, in the same method. Most of those were relaxed by a learned potential and then loosely by DFT, which in a few left the potential's cell as it was.", "The states at the Fermi level are averaged over about 0.1 eV.", "A label such as La1 counts that element's sites, in the structure's order.", "The formation energy is relative to fcc Sr (ferromagnetic in r²SCAN, unlike the real metal; the moments lower that metal by about 8 meV per Sr atom), double hcp La and hcp Zn.", "Our list of phases has no other structure of this formula, so none was compared."], "caution": "Some of these results are doubtful; see the notes after them.", "values": {"formation_energy_eV_per_atom": -0.301, "energy_above_hull_meV_per_atom": 16, "cohesive_energy_eV_per_atom": 2.79, "band_gap_eV": 0.0, "states_at_fermi_level_per_eV_per_atom": 0.78, "unenhanced_sommerfeld_coefficient_mJ_per_K2_per_mol_of_atoms": 1.83, "density_g_per_cm3": 5.97, "volume_Å3_per_atom": 26.98, "magnetic_order": "ferrimagnetic", "kind_of_order_is_decided_in_this_method": false, "net_moment_μB_per_formula_unit": 0.04, "dimensions_of_bonding": 3, "is_polar": false, "nearest_neighbours_Å": {"La–Zn": 3.21, "Sr–Zn": 3.39}, "neighbours": {"Sr": "8 Zn at 3.39 Å, 4 Sr at 3.78 Å and 2 La at 3.87 Å", "La1": "8 Zn (4 at 3.21 and 4 at 3.25 Å), 5 La (1 at 3.70 and 4 at 3.78 Å) and 1 Sr at 3.87 Å", "La2": "8 Zn (4 at 3.24 and 4 at 3.27 Å) and 6 La (1 at 3.70, 1 at 3.76 and 4 at 3.78 Å)", "Zn1": "8 La at 3.27 Å", "Zn2": "4 La at 3.21 Å and 4 Sr at 3.39 Å", "Zn3": "8 La (4 at 3.24 and 4 at 3.25 Å)"}, "shortest_distances_of_other_pairs_Å": {"Zn–Zn": 3.64}, "lowest_mixture_of_other_formulas": [{"formula": "LaZn", "space_group": "Pm-3m", "share_of_atoms": 0.6, "formation_energy_eV_per_atom": -0.329, "structure_is_from": "the Materials Project"}, {"formula": "LaZn2", "space_group": "Imma", "share_of_atoms": 0.3, "formation_energy_eV_per_atom": -0.4, "structure_is_from": "the Materials Project"}, {"formula": "Sr", "share_of_atoms": 0.1}], "energy_above_that_mixture_meV_per_atom": 16}, "structure": {"cell": {"a": 3.779, "c": 18.898}, "sites": [["Sr", "1a", 0, 0, 0], ["La", "2g", 0, 0, 0.2047], ["La", "2g", 0, 0, 0.4004], ["Zn", "1d", 0.5, 0.5, 0.5], ["Zn", "2h", 0.5, 0.5, 0.1103], ["Zn", "2h", 0.5, 0.5, 0.303]], "relaxed_in": "r²SCAN", "before_relaxation": {"source": "a calculated one, made by putting other elements into a structure from the Materials Project or the Crystallography Open Database and relaxing it with the learned potential PET-OMat", "space_group": "P4/mmm", "cell": {"a": 3.793, "c": 18.938}, "sites": [["Sr", "1a", 0, 0, 0], ["La", "2g", 0, 0, 0.2057], ["La", "2g", 0, 0, 0.4015], ["Zn", "1d", 0.5, 0.5, 0.5], ["Zn", "2h", 0.5, 0.5, 0.1108], ["Zn", "2h", 0.5, 0.5, 0.304]]}}, "notes_on_the_results": {"notes": ["The relaxed crystal is itself among the listed phases, one from Alexandria.", "The magnetic order is undecided, since the lowest states are too close to rank with confidence. DFT often gives a metal weak moments that the real one lacks, so this one's may not be real."]}, "run_times": {"relaxation_and_ground_state": ["The learned potential PET-MAD, first guess at the structure, which DFT may not use (10 atoms): 10 s on 4 vCPUs (AMD EPYC).", "r²SCAN single point, 8 runs (10 atoms): from 11 s (128 k-points, light settings) to 45 s (128 k-points, spin-polarised, light settings) on 4 vCPUs (AMD EPYC), summing to 3.5 min.", "r²SCAN single point, 3 runs (spin-polarised): from 9 s (20 atoms, 64 k-points, light settings) to 20 s (10 atoms, 324 k-points) on 16 vCPUs (AMD EPYC), summing to 39 s.", "r²SCAN relaxation (10 atoms, 144 k-points, spin-polarised, 4 steps): 32 s on 16 vCPUs (AMD EPYC).", "r²SCAN single point with band energies (10 atoms, 324 k-points, bands at 111 k-points, spin-polarised): 30 s on 16 vCPUs (AMD EPYC).", "Together these used 41 vCPU-minutes."]}}